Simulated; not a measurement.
{"step": "SiH3N(CH3)2* → N(CH3)2* + SiH3*", "covered_by": "iPr-amd*, 2 in the cell, or 1.3 a nm²", "abbreviations": {"iPr-amd": "N,N'-diisopropylacetamidinate, C8H17N2"}, "face": "CoSi(100)", "about": "Part of a network of reactions for the thermal atomic layer deposition of CoSi on itself. The slab was cut from the crystal at rev-vdW-DF2's lattice (a = 4.419 Å), and is 7.5 Å thick, with its lowest 50% of atoms held and Co and Si outermost. In rev-vdW-DF2 it had the lowest surface energy, by only 1 to 3%, of 29 endings of 6 low-index faces that aren't polar, each in its smallest cell, at chemical potentials midway between those of the film's equilibria with its two neighbouring solids. In rev-vdW-DF2's tests of this slab with Cl, CO and an adatom, a finer k-mesh than the energies' moved an energy of adsorption by up to 0.008 eV (0.5%), a wider cell (where the site was the same) by 0.005 eV (0.3%), and more held layers by 0.01 eV (0.7%), where the percentages are of those energies' mean size. The clean slab has no moment in rev-vdW-DF2, but r²SCAN+rVV10 has a magnetic state that is 20 meV an atom lower, which isn't used.", "method": "Plane-wave PAW DFT in our DFT code. rev-vdW-DF2 made the structures and vibrations, from starts that learned potentials proposed, and r²SCAN+rVV10, optB88-vdW and RPBE are single points on those structures. optB88-vdW is close kin to rev-vdW-DF2, so their agreement shows little. RPBE has no dispersion, so it binds large fragments too weakly, to the slab and to each other. A star marks what is adsorbed. Energies are electronic, with no zero-point energy unless they say so. PET-MAD ran with D3 dispersion. The slab is Co64Si64, with its lowest 64 atoms held, in a cell of 1.56 nm² by 25 Å, with a dipole correction. Its k-mesh is 2×2 shifted for structures and 2×2 shifted for energies, which are extrapolated from a Gaussian smearing of 0.2 eV. Each energy had a search for lower electronic states. rev-vdW-DF2's also tested for a magnet, and the other methods have spin only where it found one. In a bond or a structure the slab's atoms are marked (s) and the layer's (l), and z is from the slab's highest atom under the layer alone. Atoms count as bonded within 1.22 times the sum of their covalent radii plus 0.1 Å, and hollows of different stacking aren't told apart. Wavenumbers are with the slab held still, so by the reduced mass the stretch of a bond to one of its atoms is too low, by up to about half where that atom is much the lighter. The layer is held still too, so the stretch of a heavy atom's bond to one of its light atoms can be several times too low. The layer's copies are spectators, and whatever the equation names is added to them. Every structure has that same count, which stay whole on the slab but are arranged anew, and its energy is taken against the layer alone, as its own search arranged it, which needn't be the lowest way. What is added can squeeze the spectators into the rest of a small cell, which can cost more than on a wide face at this coverage. Only a metal atom that is added, bare or in a complex, may bond to spectators, and not if one of its ligands is their like. Any other bond to one counts as another species, and so as another step. Whether such a layer would form, or last at a process's temperature, isn't tested here. Each reactant and product is at its lowest found, in a cell of its own with the whole layer. But SiH3N(CH3)2* was sought by landing the free molecule, so a lower form may lie behind a barrier. A path may pass through such a form, and the values still count from the given one.", "the_layer_alone_in_rev-vdW-DF2": {"copies_by_their_bonds": {"N to 1 Co; N to 1 Si": 2}}, "search": "The learned potential PET-MAD began 18 scans and 40 guesses with the bonds half made, tried tops in 64 further arrangements of the spectators, and refined the lowest. DFT tried 3 of its lowest paths, and a lower one may exist. Moves between sites, of the spectators too, are taken to be faster than the step.", "known_errors": ["Against 15 barriers of small molecules on Ru, Rh, Ir and NiAl, derived from measurements (three are those of functionals that match molecular beams, one of them RPBE), the mean absolute error was 0.41 eV (46% of the mean size) in rev-vdW-DF2, 0.50 (55%) in r²SCAN+rVV10, 0.35 (39%) in optB88-vdW and 0.16 (18%) in RPBE. On average rev-vdW-DF2 put the 7 from the gas 0.56 eV (77%) too low, the 5 splittings on the surface 0.29 eV (31%) too low and the 3 recombinations 0.28 eV (22%) too high. In rev-vdW-DF2, 29 differences between them of over 0.2 eV (0.87 on average) were 58% off, and 86% had the right sign. So rev-vdW-DF2 missed our pass mark (0.2 eV and 25%, with differences under 50% off and 85% right in sign). RPBE met it. Trends between faces are barely tested. No measured case had a halogen, a precursor or a large ligand, or was on Mo or a silicide.", "That check is of clean faces. Among spectators only two values were checked, water's binding among O on Ru and CO's barrier to burning among O on Rh (with 0.44 of a layer, against the measured 0.5), and the mean absolute error was 0.18 eV (20% of the mean size) in rev-vdW-DF2, 0.33 (37%) in r²SCAN+rVV10, 0.18 (21%) in optB88-vdW and 0.27 (30%) in RPBE. These are too few for a pass.", "A lower arrangement may exist. A fragment that is no step's reactant has seldom had such a start.", "Of 161 random states and tops on covered faces, a search twice as long from another seed found one lower by over 0.1 eV for 29 (18%), by 1.12 eV at most, and only a higher one for 25. It found one for 1 of the 2 that had none.", "In 14 random cases with no spin in the narrower cells, VASP's r²SCAN+rVV10 gave the saddles' heights over their two ends within 0.008 eV of this program's on average (1.0% of their mean size), and 0.04 eV at worst."], "outcome": "On the lowest proposed path DFT couldn't converge this step's saddle, so the barrier is only an estimate, which may be too high or too low. The top is no stationary point: DFT relaxed it with its reacting coordinates held where PET-MAD's path was highest, and with springs on any other bond within the adsorbate that was about to part. ", "top_above_the_reactants_eV": {"clean": {"r²SCAN+rVV10": 1.12, "RPBE": 1.05}}, "top_above_the_free_molecule_eV": {"clean": {"r²SCAN+rVV10": -1.23, "optB88-vdW": -0.94, "RPBE": 0.24}}, "entrance": "PET-MAD pressed the molecule through the layer onto the slab and lifted it off in several ways, and DFT relaxed only the highest point of the lowest one or two, with the height of its centre held and springs that keep its bonds from stretching far, which can raise it. A point whose layer then moved by over 0.8 Å is passed over, so the easiest way in may be lower. It lay 4.2 Å from the slab, and at -0.28 eV against the free molecule in rev-vdW-DF2. So no clear barrier over the gas was seen, but the potential may hide one further in. The layer moved by up to 0.4 Å in that relaxation, so a point further in may lie higher.", "in_rev-vdW-DF2": {"apart": {"SiH3N(CH3)2*": "N to 1 Si; Si to 1 Co and 1 Si; H to 1 Co", "SiH3*": "Si to 2 Co and 2 Si; H to 1 Co"}, "at_the_top": {"bonds_to_the_slab_Å": {"N5–Co(s)": [1.9], "Si10–Co(s)": [2.29, 2.42], "Si10–Si(s)": [2.61], "H13–Co(s)": [1.57]}, "own_bonds_Å": {"C1–N5": 1.44, "N5–C6": 1.44, "Si10–H11": 1.51, "Si10–H12": 1.5, "Si10–H13": 1.76}, "bader_charge_e": -0.34, "bader_charges_e": {"C1": 0.33, "N5": -0.98, "C6": 0.34, "Si10": 1.75}, "work_function_eV": {"the_layer_alone": 3.44, "with_it": 3.32}, "wavenumbers_cm-1": "158i 90 98 116 172 212 226 261 285 289 316 443 459 517 592 729 913 937 963 1036 1048 1063 1159 1196 1371 1388 1402 1407 1420 1424 1671 1994 2105 2793 2801 2850 2855 2901 2974", "to_the_nearest_spectators_Å": ["C6–H(l) 2.56", "H13–H(l) 2.72"], "structure_Å": "C1 0.00 0.00 2.40; H2 -0.19 0.36 3.44; H3 0.76 -0.82 2.46; H4 0.47 0.82 1.83; N5 -1.23 -0.44 1.79; C6 -1.97 -1.29 2.68; H7 -2.10 -0.82 3.68; H8 -2.96 -1.53 2.27; H9 -1.43 -2.26 2.84; Si10 -2.83 1.88 1.39; H11 -2.12 2.98 2.16; H12 -3.19 0.89 2.46; H13 -4.43 2.63 1.40; Co(s) -1.42 -0.81 -0.06; Co(s) -2.04 1.72 -0.88; Si(s) -3.64 0.05 -0.27; Co(s) -4.47 2.32 -0.14; H(l) -3.31 -3.00 4.04; H(l) -5.81 4.30 3.04"}}, "notes": ["Some of the clean face's values are from a cell of another width.", "In RPBE the reactant lies above the free molecule at this structure, so barriers and rates from that state mean little there."], "doubts": ["Some of these results are doubtful; see the notes after them."], "notes_on_the_results": {"doubts": ["On PET-MAD 9 of 56 starts of SiH3N(CH3)2* broke up, so it may split where it reaches the slab, as most of those starts put it in a ready hole in the layer. Its state is only the lowest that stayed whole.", "In rev-vdW-DF2 2 of 5 starts of SiH3N(CH3)2* on the clean face didn't stay as they were. The lowest of those became SiH2N(CH3)2* + H*, 0.10 eV below the given state, which may be short-lived.", "On PET-MAD 37 of 112 starts of SiH3N(CH3)2* on the clean face broke up, so it may split as it lands. Its state is only the lowest that stayed whole.", "The top had the program's warning on its electronic state: unconfirmed nonmagnetic state."]}, "run_times": ["a search for a fragment's layers with the learned potential PET-MAD (236 atoms): 4,004 s on 16 vCPUs (AMD EPYC).", "anneals by molecular dynamics, and relaxations with a learned potential, and not DFT (182 atoms): 47 s on one shared H100.", "relaxations with a learned potential, and not DFT (182 atoms): 3 s on one shared H100.", "rev-vdW-DF2 relaxation of a slab in our DFT code, 4 runs (182 atoms): 355 to 525 s each on 16 vCPUs (AMD EPYC).", "rev-vdW-DF2 single point on a slab in our DFT code, with a search for lower electronic states, 3 runs (182 to 195 atoms): 168 to 2,660 s each on 16 vCPUs (AMD EPYC, Intel Xeon).", "a search for a fragment's poses with the learned potential PET-MAD (141 atoms): 1,476 s on 16 vCPUs (AMD EPYC).", "a search for a step's saddles with the learned potential PET-MAD, 2 runs (141 to 195 atoms): 2,743 to 5,268 s each on 16 vCPUs (Intel Xeon).", "a search for a fragment's poses among spectators with the learned potential PET-MAD (195 atoms): 2,041 s on 16 vCPUs (AMD EPYC).", "rev-vdW-DF2 search for a saddle and its ends in our DFT code, with the learned potential PET-MAD choosing the steps (195 atoms): 3,485 s on 16 vCPUs (AMD EPYC).", "r²SCAN+rVV10 single point on a slab in our DFT code, with a search for lower electronic states, 2 runs (182 to 195 atoms): 362 to 472 s each on 16 vCPUs (AMD EPYC, Intel Xeon).", "optB88-vdW single point on a slab in our DFT code, with a search for lower electronic states, 2 runs (182 to 195 atoms): 67 to 71 s each on 16 vCPUs (AMD EPYC).", "RPBE single point on a slab in our DFT code, with a search for lower electronic states, 2 runs (182 to 195 atoms): 44 to 51 s each on 16 vCPUs (AMD EPYC).", "rev-vdW-DF2 force constants of an adsorbate by finite differences in our DFT code, 3 runs (195 atoms): 755 to 3,277 s each on 16 vCPUs (AMD EPYC, Intel Xeon)."]}